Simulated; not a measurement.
{"formula": "Fr2NaAcI6", "space_group": "Fm-3m", "property": "relaxed structure and formation energy", "method": {"name": "r²SCAN+rVV10", "program": "our DFT code", "known_error": "On compounds with a large volume per atom in our tests, it missed measured formation enthalpies by 0.06 eV per atom and volumes by 1.7% on average."}, "notes": ["A learned potential took the relaxation's first steps, and DFT finished it. No distortion of lower symmetry was looked for, except any that an order of spins or orbitals brings, so the crystal may be unstable against one.", "The values with spin–orbit coupling rest on a further run, with no atom moved. All the others leave it out. In our tests on six compounds, our DFT code and VASP differed by 0.01 eV per atom on average in the coupling's effect on the formation energy.", "The hull is built from a list of measured and predicted phases of these elements, in the same method. Most of those were relaxed by a learned potential and then loosely by DFT, which in a few left the potential's cell as it was.", "Our list of phases has no other structure of this formula, so none was compared.", "Nearly all the compounds of Fr from which the hull is built are copies of like elements' compounds, so a missing competing phase is likelier than usual.", "The gap of a halide in r²SCAN+rVV10 is typically 25 to 35% too narrow, by our tests.", "With spin–orbit coupling a gap in r²SCAN+rVV10 is usually too narrow, so it needn't be nearer the real one than the gap without."], "values": {"formation_energy_eV_per_atom": -1.701, "energy_above_hull_meV_per_atom": 48, "band_gap_eV": 4.09, "gap_is_direct": true, "least_direct_gap_eV": 4.09, "density_g_per_cm3": 4.91, "volume_Å3_per_atom": 49.32, "magnetic_order": "none", "formation_energy_with_spin_orbit_eV_per_atom": -1.685, "band_gap_with_spin_orbit_eV": 3.88, "least_direct_gap_with_spin_orbit_eV": 3.88, "dimensions_of_bonding": 3, "is_polar": false, "nearest_neighbours_Å": {"Na–I": 3.06, "Ac–I": 3.21, "Fr–I": 4.43}, "neighbours": {"Fr": "12 I at 4.43 Å [FrI₁₂ cuboctahedron]", "Na": "6 I at 3.06 Å [NaI₆ octahedron]", "Ac": "6 I at 3.21 Å [AcI₆ octahedron]", "I": "1 Na at 3.06 Å, 1 Ac at 3.21 Å and 4 Fr at 4.43 Å"}, "lowest_mixture_of_other_formulas": [{"formula": "Fr2AcI5", "space_group": "Pnma", "share_of_atoms": 0.8, "formation_energy_eV_per_atom": -1.818, "structure_is_by_analogy": true}, {"formula": "NaI", "space_group": "Fm-3m", "share_of_atoms": 0.2, "formation_energy_eV_per_atom": -1.472, "structure_is_from": "the Materials Project"}], "energy_above_that_mixture_meV_per_atom": 48}, "structure": {"cell": {"a": 12.542}, "sites": [["Fr", "8c", 0.25, 0.25, 0.25], ["Na", "4a", 0, 0, 0], ["Ac", "4b", 0.5, 0.5, 0.5], ["I", "24e", 0.2442, 0, 0]], "relaxed_in": "r²SCAN+rVV10", "before_relaxation": {"source": "a guess, made by putting other elements into another crystal's structure, with its cell estimated from like compounds, by learned potentials and a fit to DFT's volumes", "space_group": "Fm-3m", "cell": {"a": 12.766}, "sites": [["Fr", "8c", 0.25, 0.25, 0.25], ["Na", "4a", 0, 0, 0], ["Ac", "4b", 0.5, 0.5, 0.5], ["I", "24e", 0.2433, 0, 0]]}}, "notes_on_the_results": {"notes": ["Through its 6 I, Na shares corners with 6 Ac. Through its 6 I, Ac shares corners with 6 Na. That count leaves out Fr.", "The formation energy is relative to bcc Fr (a calculated form, as the solid has never been made), bcc Na, fcc Ac and solid I₂.", "The relaxed crystal is itself among the listed phases, one built by analogy with a form of Cs₂NaPrI₆.", "Francium and actinium have no stable isotopes, so this crystal is radioactive.", "No moments survive from a start with parallel spins.", "The band gap is direct, at Γ."]}, "run_times": {"relaxation_and_ground_state": ["The learned potential PET-MAD, first guess at the structure, which DFT may not use (10 atoms): 17 s on 4 vCPUs (AMD EPYC).", "Our DFT code, r²SCAN+rVV10 single point, 2 runs (10 atoms, 16 k-points): 45 s and 74 s (spin-polarised) on 4 vCPUs (Intel Xeon).", "Our DFT code, r²SCAN+rVV10 relaxation (10 atoms, 16 k-points, 8 steps): 3.3 min on 4 vCPUs (Intel Xeon).", "Our DFT code, r²SCAN+rVV10 relaxation (10 atoms, 5×5×5 k-mesh, 2 steps): 27 s on 16 vCPUs (Intel Xeon).", "Our DFT code, r²SCAN+rVV10 single point with band energies, 2 runs (10 atoms, 3×3×3 k-mesh): 39 s (bands at 2 k-points) and 53 s (bands at 22 k-points) on 4 vCPUs (Intel Xeon).", "Our DFT code, r²SCAN+rVV10+SOC single point with band energies, 2 runs (10 atoms, 16 k-points): 35 s (bands at 6 k-points) and 3.5 min (with a search for the band edges over many further k-points) on 16 vCPUs.", "Together these used 1.7 vCPU-hours."]}}